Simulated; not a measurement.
{"formula": "(O2)PtF6", "space_group": "R-3", "property": "Bader charges", "method": {"name": "r²SCAN+rVV10, with Bader's analysis of the density", "program": "our DFT code", "known_error": "In our tests on over 100 crystals, our DFT code's and VASP's mean charges of an element differed by 0.01 e in the median, and by about 0.3 e at most, in perchlorates, where our DFT code's match a calculation with all the electrons."}, "notes": ["A Bader charge is not an oxidation state: in a salt it's usually smaller, and in an alloy it also counts how the atoms share the space.", "Our own script averages the atoms' charges, and gives any maximum of the density on a bond between two like atoms of a non-metal or metalloid to those atoms.", "Electrons between the atoms, as in an electride, count as an atom's unless the density has a maximum there.", "The values leave out spin–orbit coupling.", "The remaining notes are on the crystal's structure and ground state.", "The magnetic orders were compared without spin–orbit coupling, which is strong on Pt, and can change which is lowest.", "r²SCAN+rVV10 can give a metal moments that are too large, or that the real one lacks, and can choose the wrong order."], "caution": "The crystal's structure or ground state is in some doubt; see the notes after the results.", "structure": {"cell": {"a": 14.583, "c": 7.833}, "sites": [["Pt", "3a", 0, 0, 0], ["Pt", "9e", 0.5, 0, 0], ["O", "6c", 0, 0, 0.4259], ["O", "18f", 0.0263, 0.4927, 0.4534], ["F", "18f", 0.0246, 0.2915, 0.292], ["F", "18f", 0.0333, 0.9159, 0.8606], ["F", "18f", 0.0728, 0.5773, 0.8019], ["F", "18f", 0.087, 0.8746, 0.4651]], "relaxed_in": "r²SCAN+rVV10", "starting_structure": "a calculated one from the Materials Project"}, "values": {"mean_charges_e": {"Pt": 2.41, "O": 0.22, "F": -0.48}, "mean_basin_volumes_Å3": {"Pt": 10.8, "O": 11.9, "F": 14.2}}, "ground_state": {"method": "r²SCAN+rVV10", "program": "our DFT code", "energy_above_hull_meV_per_atom": 0, "magnetic_order": "ferrimagnetic", "kind_of_order_is_decided_in_this_method": false}, "notes_on_the_results": {"notes": ["The remaining notes are on the crystal's structure and ground state.", "The crystal's relaxation moved far from the starting structure.", "The crystal's relaxation began in space group Ia-3 with 36 atoms in the primitive cell, and didn't keep that symmetry.", "The magnetic order is undecided, since the states that were compared may fill their orbitals differently.", "The crystal's O₂ or O₃ groups have unpaired electrons, which r²SCAN+rVV10 spreads into a band. The superoxides of K, Rb and Cs are really insulators (Kováčik et al., 2012, arXiv:1206.1423), and this crystal may well be one too."]}, "run_times": {"this_property": ["Our DFT code, r²SCAN+rVV10 single point with Bader charges (36 atoms, 224 k-points, spin-polarised): 3.5 min on 16 vCPUs (Intel Xeon)."]}}